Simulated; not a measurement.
{"formula": "LaCe2Ge", "space_group": "P2_1/m", "property": "orbital make-up of the electronic states", "method": {"name": "r²SCAN, with Löwdin's projections of the states", "program": "our DFT code", "known_error": "In our tests on 61 crystals, our DFT code and VASP agreed within 0.05 eV on a centre and 1 point on a share nine times in ten, but another choice of orbitals often changes a share by 10 to 60% of itself, and typically moves a centre by 0.1 eV, or by 0.3 for an early metal's d and 0.7 for a metal's p."}, "notes": ["Our DFT code projects the states on free atoms' orbitals, made orthogonal by Löwdin's method, and our own script averages over energy, so counts and shares are approximate.", "A shell's centre is the mean energy of the middle 80% of its filled states, over all its element's atoms, and its marks are the means around their 10% and 90% points. Its count includes its share of the bonds, so a formally empty shell has one too.", "Energies are from the Fermi level, and states are counted down to −12 eV, or −17 for La 5d, Ce 5d, Ge 4s and Ge 4p. A shell may have gaps between its marks, so its centre is a mean and needn't be a level. Weight in a distant band can pull a mark far out, and the centre too.", "Densities of states are of both spins, and are converged to about 5%, except beside narrow peaks and in dips. Those at the Fermi level are averaged over about 0.1 eV, so beside a steep edge they take in its tail.", "The rest of the states lies in shells that aren't named, such as most elements' outer s, or in no orbital, as between the atoms. Most metals' empty p shells aren't projected on, so their neighbours' counts and shares take in part of that weight.", "The d shells of La and Ce are wide enough to take in part of the neighbours' states, so their weight in the filled states and at the Fermi level can be too high.", "The f shell of La is empty in the free atom, so its count is mixed in from other states, and its weight in the filled states and at the Fermi level depends much on the projection.", "These states are calculated without spin–orbit coupling, which would split Ce 4f.", "The remaining notes are on the crystal's structure and ground state.", "r²SCAN leaves the 4f electron of trivalent Ce at the Fermi level, which can make an insulator a metal. A partly filled 4f shell has several states in r²SCAN, and a calculation can end in one that is up to 0.1 eV per atom above the lowest."], "caution": "The crystal's structure or ground state is in some doubt; see the notes after the results.", "values": {"filled_shells": {"La 5d": {"electrons_per_atom": 2.0, "centre_eV": -1.43, "lower_mark_eV": -5.3, "upper_mark_eV": -0.2}, "La 4f": {"electrons_per_atom": 0.1, "centre_eV": -1.21, "lower_mark_eV": -3.8, "upper_mark_eV": -0.2}, "Ce 5d": {"electrons_per_atom": 2.5, "centre_eV": -1.35, "lower_mark_eV": -3.7, "upper_mark_eV": -0.4}, "Ce 4f": {"electrons_per_atom": 1.1, "centre_eV": -0.51, "lower_mark_eV": -1.5, "upper_mark_eV": -0.1}, "Ge 4s": {"electrons_per_atom": 1.3, "centre_eV": -7.88, "lower_mark_eV": -8.1, "upper_mark_eV": -7.2}, "Ge 4p": {"electrons_per_atom": 2.8, "centre_eV": -1.75, "lower_mark_eV": -2.6, "upper_mark_eV": -0.7}}, "states_at_the_fermi_level_per_eV_per_atom": 1.21, "mean_states_per_eV_per_atom_in_ranges_from_the_fermi_level": {"−1.5 to 0 eV": 1.22, "−0.3 to 0 eV": 1.42, "0 to 0.3 eV": 1.45, "0 to 1.5 eV": 4.2}, "shares_at_the_fermi_level_percent": {"Ce 4f": 59, "Ce 5d": 19, "La 5d": 10, "Ge 4p": 5, "La 4f": 1, "the rest": 6}, "states_at_the_fermi_level_per_eV_per_atom_of_its_element": {"La 5d": 0.5, "La 4f": 0.06, "Ce 5d": 0.45, "Ce 4f": 1.43, "Ge 4s": 0.013, "Ge 4p": 0.24}}, "structure": {"cell": {"a": 4.448, "b": 4.365, "c": 11.474, "beta": 100.09}, "sites": [["La", "2e", 0.2012, 0.25, 0.3941], ["Ce", "2e", 0.5049, 0.25, 0.12], ["Ce", "2e", 0.8853, 0.25, 0.8807], ["Ge", "2e", 0.3196, 0.25, 0.682]], "relaxed_in": "r²SCAN", "starting_structure": "a calculated one from the Alexandria database"}, "ground_state": {"method": "r²SCAN", "program": "our DFT code", "energy_above_hull_meV_per_atom": 25, "magnetic_order": "antiferromagnetic"}, "notes_on_the_results": {"notes": ["Within 1.5 eV of the Fermi level the density of states, per eV and atom and averaged over about 0.1 eV, is highest (6.33) at +1.05 eV. Within 1.5 eV of the Fermi level it is lowest (0.73) at −1.30 eV.", "The remaining notes are on the crystal's structure and ground state.", "DFT often gives a metal weak moments that the real one lacks, so this one's may not be real."]}, "run_times": {"this_property": ["Our DFT code, r²SCAN single point with density of states (16 atoms, 192 k-points, 675-point k-mesh for the density of states, spin-polarised): 4.8 min on 16 vCPUs (Intel Xeon)."]}}